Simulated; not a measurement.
{"title": "Co-reactant's ligand exchange, on α-cristobalite SiO₂(101) with 4.9 single silanols per nm²: first SiH(NMe₂)₃ binds at O–H and loses NMe₂ as HNMe₂; then H₂O replaces the grafted group's NMe₂ with OH, releasing HNMe₂; and in this step H₂O replaces the grafted group's NMe₂ with OH, releasing HNMe₂", "sort": "co-reactant's ligand exchange", "process": "Steps of this sort occur in a co-reactant's half-cycle of atomic layer deposition. These molecules and this surface are one of many combinations that were calculated for comparison, and need not be a working process.", "equation": "O–SiH(NMe₂)(OH)* + H₂O → O–SiH(OH)₂* + HNMe₂", "notation": "A star marks what is bound to the surface. The atoms before a grafted atom count the surface's hydrogens that its ligands have taken, and it may be bonded to more. NMe₂ is dimethylamido.", "surface": "α-cristobalite SiO₂(101) with 4.9 single silanols per nm², carrying the product of O–H* + SiH(NMe₂)₃ → O–SiH(NMe₂)₂* + HNMe₂, and then of O–SiH(NMe₂)₂* + H₂O → O–SiH(NMe₂)(OH)* + HNMe₂. Its Si atom is bonded to one O of the face's own", "molecules": ["SiH(NMe₂)₃, tris(dimethylamino)silane (3DMAS)", "H₂O, water", "HNMe₂, dimethylamine"], "series": [{"series": "on α-cristobalite SiO₂(101) with 4.9 single silanols per nm²: first SiHL₃ binds at O–H and loses L as HL; then H₂O replaces the grafted group's L with OH, releasing HL; and in this step H₂O replaces the grafted group's L with OH, releasing HL", "what_changes": "the ligand L", "here": "NMe₂"}, {"series": "on α-cristobalite SiO₂(101) with 4.9 single silanols per nm²: H₂O replaces one NMe₂ of grafted SiH(NMe₂)₃ after another", "what_changes": "the number of ligands already replaced", "here": 1}], "method": {"slab": "The slab was cut from the bulk crystal, with two sheets of tetrahedra. Its lowest layers are held at the bulk's places, and their cut bonds are capped with H. Its top was annealed with the learned potential PET-MAD-S 1.6, and r²SCAN+rVV10 then chose among several forms. The cell has r²SCAN+rVV10's own lattice constants. For this record DFT relaxed all but the 40 held atoms of the slab's 124 (Si₃₃C₂H₂₃NO₆₅), in a periodic cell of 12.86 by 12.86 Å at 99° (1.63 nm²) that is 25 Å high. Any DFT that went into making the slab beforehand, as for its lattice constants, was done in our DFT code, another plane-wave PAW code.", "dft": "Plane-wave PAW DFT in VASP 6.6.1, with a cutoff of 500 eV, the Γ point alone, Gaussian smearing of 0.01 eV and a dipole correction. Each gas is one molecule in a box, at the same cutoff. The PAW datasets are VASP's C_GW_new, H_GW, N_GW_new, O_GW_new and Si, whose projectors are applied in real space on slabs. Structures were converged on r²SCAN+rVV10's own forces, to 0.03 eV/Å unless a doubt says otherwise, by our optimiser, in which a learned potential only chooses the next point. Each energy is then a single point from a fresh start, with its total moment held at a whole number. Where a closed shell on a slab had orbitals that polarise easily, or a narrow gap, a start with opposed moments was tried too, and a triplet if that won, if the gap was narrow or, in r²SCAN+rVV10, if one atom had filled and empty levels close together. A molecule with a small gap was tried at other total moments. Other methods began from r²SCAN+rVV10's moments, and on a slab kept an open shell's total. The lowest state is given, and that search can miss a lower one. The values in HSE06-D3(BJ), rev-vdW-DF2 and RPBE are such single points on r²SCAN+rVV10's structures, and not those methods' own minima or saddles. RPBE has no dispersion term, so can put a state that dispersion binds, as it does a large adsorbed molecule, far too high. The values on a finer k-mesh are single points on the same structures. Short launches in RPBE start each run, seed its spins, and print the charges of r²SCAN+rVV10's orbitals, which they then hold still. Their energies and forces, of which VASP can warn, aren't used.", "search": "Paths were searched with the potential PET-MAD (PET-MAD-S 1.6, learned from r²SCAN without spin), with D3(BJ) added. From 3 choices of reacting atoms it relaxed 245 poses with the bonds half made, tried to climb from 33 of them to saddles, and drove the bonds from 20 other starts, and found 44 paths, repeats included. The choices were of these sorts: at the grafted Si, with the molecule's hydrogen going straight to the NMe₂; at the grafted Si, with the molecule's proton passed on by an OH bonded to one Si. A second learned potential made 155 further searches for saddles and relaxed 200 poses of the adsorbed gas. 7 of the lowest paths were then tried in DFT. The record gives one that runs downhill from the gas if there is one, and otherwise the lowest, preferring those without side reactions. Each saddle has a negative curvature in DFT, and was followed down on both sides. A lower path, or another reaction altogether, may exist. Any barrier between the gas and the path's start wasn't searched for in DFT.", "clusters": "A value “on a cluster” is the slab's in HSE06-D3(BJ), plus the named method's less HSE06-D3(BJ)'s on C2H15NO4Si2, which is cut from each structure around the reacting atoms, with H on its 4 cut bonds. A gas is its own cluster. Those runs are PySCF's, all-electron and scalar-relativistic (X2C), with density fitting and no counterpoise correction. The functionals are in x2c-TZVPPall with added diffuse functions, and the VV10 and rVV10 terms are evaluated on densities that were converged without them. CCSD(T) is on restricted Hartree–Fock orbitals in x2c-TZVPPall, with a frozen core, and without the empty natural orbitals that MP2 and HSE06 hardly fill. MP2 adds those orbitals and the step to x2c-QZVPPall with diffuse functions, without extrapolating. Whatever the cluster leaves out, such as most of a molecule's binding by dispersion, stays the hybrid's. As a test of the cut, the change from r²SCAN+rVV10 to HSE06-D3(BJ) in the barrier differs by 0.02 eV between cluster and slab, or 2% of that value. In six other cases, ωB97M-V's values on a cluster lay a mean 0.07 eV (6%) from its values on the whole slab in our DFT code, mostly binding more, and 0.19 eV (25%) for one adsorption.", "zero_point_terms": "They are harmonic, from the vibrations of 20 atoms at and around the reacting bonds, with all the others held. Each is for r²SCAN+rVV10's own states, and needn't suit a method whose value is between others. DFT's are from central differences of 0.03 Å, which soften the turning of an X–H, so that a free H₂'s or HF's reads up to about 200i cm⁻¹. "}, "known_errors": ["This sort of step missed our check against measurements. Against 4 measured apparent activation energies, of silanes with silica's OH and of water with Al–CH₃, with zero-point terms added, r²SCAN+rVV10 was off by 0.27 eV on average (31% of their mean size), and too low in 2. On the same structures the error was 0.26 eV (30%) in HSE06-D3(BJ), 0.28 eV (33%) in rev-vdW-DF2, 0.48 eV (56%) in RPBE. Of 5 differences over 0.3 eV between those cases, r²SCAN+rVV10 had the right sign in 3, and was off by 0.45 eV (55%) on average. One reference was measured in supercritical CO₂, and one is our slope through two measured rates. No barrier of a metal precursor, or on a nitride, was checked. As a rough test of energies, one molecule's ligand exchanges in r²SCAN+rVV10 released this share of a whole cycle's measured heat, which includes the film's condensation: 72% for Al₂O₃. These checks, and any counts of repeated searches, are from calculations in our DFT code, another code. On our DFT code's structures for 81 cases, VASP's barriers and energies differed from that code's by a mean 0.016 eV in r²SCAN+rVV10 (1.4% of their mean size), by 0.009 eV or less in HSE06-D3(BJ) and RPBE (under 1%), and by 0.031 eV in rev-vdW-DF2 (3%). In the 38 quickest of 64 cases that were repeated whole, r²SCAN+rVV10's values differed by a median 0.013 eV (1%). But three of those searches ended with another path or site, and had values up to fourfold, or 1.5 eV, apart.", "In 97 random steps of this kind, searched with one potential, a second search with twice the tries found a path more than 0.1 eV lower, or one with no barrier, in 16, where barriers averaged 0.9 eV. Three slower ones hadn't ended, and neither search can find a mechanism that wasn't among its routes.", "In our DFT code, a finer k-mesh moved barriers and reaction energies by under 0.01 eV on average (under 1%), and by 0.17 eV at most.", "Energies are electronic ones, extrapolated to no smearing, with no zero-point, thermal or entropy terms and no spin–orbit coupling. They hold for this slab and coverage, and the slab's size wasn't varied for this case."], "doubts": ["Some of these results are doubtful; see the notes after them."], "reacting_bonds": {"site_and_mechanism": "at the grafted Si, with the molecule's proton passed on by an OH bonded to one Si", "bonds_to_form": ["Si112–O125", "H126–O98", "H101–N115"], "bonds_to_break": ["O125–H126", "O98–H101"], "bonds_free_to_break_or_stay": ["Si112–N115"]}, "outcome": "One saddle was found on the path. The path's largest rise is from the adsorbed complex to the products apart.", "values": [{"quantity": "barrier", "definition": "The energy of the saddle less that of the adsorbed complex. The path itself starts 0.52 eV above the latter, and no barrier between those two was calculated.", "eV": {"r²SCAN+rVV10": 0.79, "CCSD(T) on a cluster": 0.9, "HSE06-D3(BJ)": 0.91, "rev-vdW-DF2": 0.76, "RPBE": 0.84, "ωB97M-V on a cluster": 0.85, "r²SCAN+rVV10 on a finer k-mesh": 0.79}, "agreement": "The slab's 3 methods with dispersion span 0.15 eV, or 19% of r²SCAN+rVV10's value.", "zero_point_term_to_add_eV": {"r²SCAN+rVV10": 0.05}}, {"quantity": "saddle's energy from the gas", "definition": "The energy of the saddle less that of the reactants apart. It's negative where the saddle lies below the gas's level.", "eV": {"r²SCAN+rVV10": -0.11, "CCSD(T) on a cluster": 0.06, "HSE06-D3(BJ)": 0.04, "rev-vdW-DF2": -0.07, "RPBE": 0.38, "ωB97M-V on a cluster": 0.0, "r²SCAN+rVV10 on a finer k-mesh": -0.11}, "agreement": "The slab's 3 methods with dispersion disagree on the sign, and span 0.15 eV, or 136% of r²SCAN+rVV10's value. RPBE, without dispersion, has the opposite sign to r²SCAN+rVV10. CCSD(T) on a cluster has the opposite sign to r²SCAN+rVV10.", "zero_point_term_to_add_eV": {"r²SCAN+rVV10": 0.15}}, {"quantity": "reverse barrier", "definition": "The energy of the saddle less that of the path's end.", "eV": {"r²SCAN+rVV10": 0.2, "CCSD(T) on a cluster": 0.3, "HSE06-D3(BJ)": 0.25, "rev-vdW-DF2": 0.16, "RPBE": 0.29, "ωB97M-V on a cluster": 0.27, "r²SCAN+rVV10 on a finer k-mesh": 0.2}, "agreement": "The slab's 3 methods with dispersion span 0.09 eV, or 45% of r²SCAN+rVV10's value.", "zero_point_term_to_add_eV": {"r²SCAN+rVV10": -0.07}}, {"quantity": "largest rise", "definition": "Each method's own largest rise from one state to a later one, between the reactants and the products, among the states that it calculated. In r²SCAN+rVV10 it's from the adsorbed complex to the products apart.", "eV": {"r²SCAN+rVV10": 0.92, "CCSD(T) on a cluster": 0.9, "HSE06-D3(BJ)": 0.92, "rev-vdW-DF2": 0.92, "RPBE": 0.84, "ωB97M-V on a cluster": 0.85, "r²SCAN+rVV10 on a finer k-mesh": 0.92}, "agreement": "The slab's 3 methods with dispersion span 0.00 eV, or 0% of r²SCAN+rVV10's value.", "zero_point_term_to_add_eV": {"r²SCAN+rVV10": -0.04}}, {"quantity": "adsorption energy", "definition": "The energy of the adsorbed complex less that of the reactants apart. It's negative where the gas binds, before it reacts. Only places near the reacting sites were searched.", "eV": {"r²SCAN+rVV10": -0.9, "CCSD(T) on a cluster": -0.84, "HSE06-D3(BJ)": -0.87, "rev-vdW-DF2": -0.83, "RPBE": -0.46, "ωB97M-V on a cluster": -0.85, "r²SCAN+rVV10 on a finer k-mesh": -0.9}, "agreement": "The slab's 3 methods with dispersion agree on the sign, and span 0.07 eV, or 8% of r²SCAN+rVV10's value. RPBE, without dispersion, has the same sign as r²SCAN+rVV10.", "zero_point_term_to_add_eV": {"r²SCAN+rVV10": 0.11}}, {"quantity": "reaction energy", "definition": "The energy of the products apart less that of the reactants apart. It's negative where the step releases energy. The surface after was relaxed from this path's end, and may not be in its lowest form.", "eV": {"r²SCAN+rVV10": 0.02, "CCSD(T) on a cluster": 0.02, "HSE06-D3(BJ)": 0.05, "rev-vdW-DF2": 0.09, "RPBE": -0.31, "ωB97M-V on a cluster": 0.0, "r²SCAN+rVV10 on a finer k-mesh": 0.02}, "agreement": "The slab's 3 methods with dispersion agree on the sign, and span 0.07 eV.", "zero_point_term_to_add_eV": {"r²SCAN+rVV10": 0.07}}, {"quantity": "reaction energy to the lowest product found", "definition": "The same equation's energy, to the lowest product of a separate search over sites and conformers, which a learned potential proposed and DFT relaxed. No path to that product was calculated. This case's series take this value. Its route or site, before it relaxed: at the grafted Si, with the molecule's proton passed on by an OH bonded to one Si. In it O105 is bonded to H126 and Si82; Si112 is bonded to H113, O104, O123 and O125; O125 is bonded to H127 and Si112; H126 is bonded to O105.", "eV": {"r²SCAN+rVV10": -0.52, "HSE06-D3(BJ)": -0.49, "rev-vdW-DF2": -0.41, "RPBE": -0.69, "r²SCAN+rVV10 on a finer k-mesh": -0.52}, "agreement": "The slab's 3 methods with dispersion agree on the sign, and span 0.11 eV, or 21% of r²SCAN+rVV10's value. RPBE, without dispersion, has the same sign as r²SCAN+rVV10."}, {"quantity": "reaction energy before anything leaves", "definition": "The energy of the path's end less that of the reactants apart.", "eV": {"r²SCAN+rVV10": -0.31, "CCSD(T) on a cluster": -0.23, "HSE06-D3(BJ)": -0.22, "rev-vdW-DF2": -0.23, "RPBE": 0.1, "ωB97M-V on a cluster": -0.27, "r²SCAN+rVV10 on a finer k-mesh": -0.31}, "agreement": "The slab's 3 methods with dispersion agree on the sign, and span 0.09 eV, or 29% of r²SCAN+rVV10's value. RPBE, without dispersion, has the opposite sign to r²SCAN+rVV10.", "zero_point_term_to_add_eV": {"r²SCAN+rVV10": 0.22}}, {"quantity": "desorption energy of what leaves", "definition": "The energy of the products apart less that of the path's end. It includes the surface's relaxation afterwards, and no barrier to it was searched for.", "eV": {"r²SCAN+rVV10": 0.33, "CCSD(T) on a cluster": 0.25, "HSE06-D3(BJ)": 0.26, "rev-vdW-DF2": 0.32, "RPBE": -0.4, "ωB97M-V on a cluster": 0.26, "r²SCAN+rVV10 on a finer k-mesh": 0.33}, "agreement": "The slab's 3 methods with dispersion agree on the sign, and span 0.07 eV, or 21% of r²SCAN+rVV10's value. RPBE, without dispersion, has the opposite sign to r²SCAN+rVV10.", "zero_point_term_to_add_eV": {"r²SCAN+rVV10": -0.15}}], "rate_constants": {"about": "log₁₀ of rates in s⁻¹ over one saddle at one site, by harmonic transition-state theory. Each takes its method's energies, and r²SCAN+rVV10's quantum vibrations of the atoms that the zero-point terms cover, with those under 50 cm⁻¹ raised to that. The spread is that of the methods with dispersion. It isn't the whole error, since tunnelling, other paths, anharmonic motion and the other atoms' entropy are left out. None is given where a barrier is too low for the theory, or from a molecule that the method binds by under 3kT. They haven't been checked against measurements, and aren't rates of growth or etching.", "tables": [{"of": "From the gas over the saddle. It's for a free site and an ideal gas at 1 Torr, and holds while adsorbed molecules mostly desorb again. None is given where they would mostly fill the site. The products lie above this saddle, so the whole step can be far slower.", "rates": [{"celsius": 100, "log10_per_second": {"r²SCAN+rVV10": null, "CCSD(T) on a cluster": -0.8, "HSE06-D3(BJ)": -0.5, "rev-vdW-DF2": 1.0, "RPBE": -5.2, "ωB97M-V on a cluster": 0.0}}, {"celsius": 200, "log10_per_second": {"r²SCAN+rVV10": 1.5, "CCSD(T) on a cluster": -0.3, "HSE06-D3(BJ)": -0.1, "rev-vdW-DF2": 1.1, "RPBE": -3.8, "ωB97M-V on a cluster": 0.3}, "spread_in_decades": 1.8}, {"celsius": 300, "log10_per_second": {"r²SCAN+rVV10": 1.5, "CCSD(T) on a cluster": 0.0, "HSE06-D3(BJ)": 0.2, "rev-vdW-DF2": 1.2, "RPBE": -2.8, "ωB97M-V on a cluster": 0.5}, "spread_in_decades": 1.5}, {"celsius": 400, "log10_per_second": {"r²SCAN+rVV10": 1.5, "CCSD(T) on a cluster": 0.2, "HSE06-D3(BJ)": 0.4, "rev-vdW-DF2": 1.2, "RPBE": -2.2, "ωB97M-V on a cluster": 0.7}, "spread_in_decades": 1.3}]}, {"of": "From the adsorbed complex over the saddle. The molecule can desorb instead, so this doesn't rank gases by how readily they react. The products lie above this saddle, so the whole step can be far slower.", "rates": [{"celsius": 100, "log10_per_second": {"r²SCAN+rVV10": 1.1, "CCSD(T) on a cluster": -0.4, "HSE06-D3(BJ)": -0.4, "rev-vdW-DF2": 1.5, "RPBE": 0.4, "ωB97M-V on a cluster": 0.3}, "spread_in_decades": 1.9}, {"celsius": 200, "log10_per_second": {"r²SCAN+rVV10": 3.5, "CCSD(T) on a cluster": 2.3, "HSE06-D3(BJ)": 2.2, "rev-vdW-DF2": 3.8, "RPBE": 2.9, "ωB97M-V on a cluster": 2.8}, "spread_in_decades": 1.6}, {"celsius": 300, "log10_per_second": {"r²SCAN+rVV10": 5.0, "CCSD(T) on a cluster": 4.0, "HSE06-D3(BJ)": 4.0, "rev-vdW-DF2": 5.3, "RPBE": 4.5, "ωB97M-V on a cluster": 4.4}, "spread_in_decades": 1.3}, {"celsius": 400, "log10_per_second": {"r²SCAN+rVV10": 6.0, "CCSD(T) on a cluster": 5.2, "HSE06-D3(BJ)": 5.2, "rev-vdW-DF2": 6.3, "RPBE": 5.6, "ωB97M-V on a cluster": 5.6}, "spread_in_decades": 1.1}]}, {"of": "Backwards from the path's end over the saddle. The molecule can desorb instead, so this doesn't rank gases by how readily they react.", "rates": [{"celsius": 100, "log10_per_second": {"r²SCAN+rVV10": 10.5, "CCSD(T) on a cluster": 9.2, "HSE06-D3(BJ)": 9.8, "rev-vdW-DF2": 11.1, "RPBE": null, "ωB97M-V on a cluster": 9.6}, "spread_in_decades": 1.9}, {"celsius": 200, "log10_per_second": {"r²SCAN+rVV10": 10.9, "CCSD(T) on a cluster": null, "HSE06-D3(BJ)": null, "rev-vdW-DF2": 11.3, "RPBE": null, "ωB97M-V on a cluster": null}}, {"celsius": 300, "log10_per_second": {"r²SCAN+rVV10": 11.1, "CCSD(T) on a cluster": null, "HSE06-D3(BJ)": null, "rev-vdW-DF2": 11.5, "RPBE": null, "ωB97M-V on a cluster": null}}, {"celsius": 400, "log10_per_second": {"r²SCAN+rVV10": 11.3, "CCSD(T) on a cluster": null, "HSE06-D3(BJ)": null, "rev-vdW-DF2": null, "RPBE": null, "ωB97M-V on a cluster": null}}]}]}, "notes": ["HSE06-D3(BJ)'s exact exchange is on VASP's coarser grid (PRECFOCK = Fast). "], "states": {"about": "All of these are r²SCAN+rVV10's, unless a key names another method. An atom's number is its place in the cell, and a bonded neighbour is any atom within about 1.3 times the sum of the covalent radii, which at a saddle can be a mere contact. Energies count from the surface before the step, with any arriving gas far away. An imaginary wavenumber is from DFT's curvature along a direction that the optimiser's model gave, so its size is roughly a lower limit. Stiff vibrations are the harmonic ones above 1300 cm⁻¹, of the atoms around the reacting bonds alone. A slab's gap and edges are those of the whole thin slab at its k-points, surface states and underside included, so they aren't the material's own. Where a molecule has no bound empty level, its LUMO is a state of its box. The dipole is the whole cell's, and is positive where its positive end is on top. Bader's charges are from VASP's smooth valence density, in basins that critic2 found, and in tests lay up to 0.23 e from those of our DFT code (about 6% of Si's, and 10% of H's). ", "in_order": [{"state": "the surface before the step", "is": "a minimum", "lengths_Å": {"H101–N115": 1.57, "O98–H101": 1.04, "Si112–N115": 1.75}, "bonded_neighbours_Å": {"O98": "H101 1.04, Si74 1.62", "H101": "O98 1.04", "Si112": "H113 1.47, O123 1.62, O104 1.63, N115 1.75", "N115": "C116 1.47, C114 1.47, Si112 1.75"}, "bader_charges_e": {"O98": -1.52, "H101": 0.65, "Si112": 3.04, "N115": -1.5}, "gap_eV": {"r²SCAN+rVV10": 5.22, "HSE06-D3(BJ)": 6.07}, "band_edges_from_the_vacuum_eV": {"r²SCAN+rVV10": {"highest_filled": -6.51, "lowest_empty": -1.28}, "HSE06-D3(BJ)": {"highest_filled": -7.2, "lowest_empty": -1.13}}, "dipole_e_Å": 0.19}, {"state": "the arriving gas", "is": "a molecule of H₂O", "lengths_Å": {"O125–H126": 0.96}, "stiff_vibrations_per_cm": [1629, 3778, 3882], "bonded_neighbours_Å": {"O125": "H126 0.96, H127 0.96", "H126": "O125 0.96"}, "bader_charges_e": {"O125": -1.25, "H126": 0.62}, "homo_lumo_gap_eV": {"r²SCAN+rVV10": 7.19, "HSE06-D3(BJ)": 7.95}}, {"state": "the adsorbed complex", "is": "a minimum off the path, the lowest that was found with the gas whole, which may lie at another site", "energy_eV": -0.9, "lengths_Å": {"O125–H126": 0.96, "H127–O98": 1.69, "O125–H109": 1.74}, "bonded_neighbours_Å": {"O98": "H101 1.04, Si74 1.62", "H109": "O105 0.98", "O125": "H126 0.96, H127 0.99", "H126": "O125 0.96", "H127": "O125 0.99"}, "bader_charges_e": {"O98": -1.51, "H109": 0.7, "O125": -1.31, "H126": 0.65, "H127": 0.68, "sum over the atoms from the gas": 0.02}, "gap_eV": {"r²SCAN+rVV10": 5.42, "HSE06-D3(BJ)": 6.18}, "dipole_e_Å": 0.42}, {"state": "the path's start", "is": "a minimum", "energy_eV": -0.39, "lengths_Å": {"Si112–O125": 3.16, "H126–O98": 1.76, "H101–N115": 1.56, "O125–H126": 0.99, "O98–H101": 1.04, "Si112–N115": 1.77}}, {"state": "the saddle", "is": "a saddle", "energy_eV": -0.11, "lengths_Å": {"Si112–O125": 2.39, "H126–O98": 1.08, "H101–N115": 1.04, "O125–H126": 1.38, "O98–H101": 1.71, "Si112–N115": 1.87}, "angles_deg": {"H126–O125–Si112": 104, "N115–Si112–O125": 77, "O125–H126–O98": 167, "H101–O98–H126": 74, "O98–H101–N115": 165, "Si112–N115–H101": 108}, "bonded_neighbours_Å": {"O98": "H126 1.08, Si74 1.60", "H101": "N115 1.04", "Si112": "H113 1.48, O123 1.62, O104 1.62, N115 1.87", "N115": "H101 1.04, C114 1.49, C116 1.49, Si112 1.87", "O125": "H127 0.97", "H126": "O98 1.08"}, "bader_charges_e": {"O98": -1.53, "H101": 0.53, "Si112": 3.04, "N115": -1.4, "O125": -1.33, "H126": 0.67}, "gap_eV": {"r²SCAN+rVV10": 5.99, "HSE06-D3(BJ)": 6.98}, "dipole_e_Å": 0.39}, {"state": "the path's end", "is": "a minimum", "energy_eV": -0.31, "lengths_Å": {"Si112–O125": 1.84, "H126–O98": 1.0, "H101–N115": 1.03, "O125–H126": 1.63, "O98–H101": 1.87, "Si112–N115": 1.96}, "bonded_neighbours_Å": {"O98": "H126 1.00, Si74 1.62", "H101": "N115 1.03", "Si112": "H113 1.50, O123 1.65, O104 1.67, O125 1.84, N115 1.96", "N115": "H101 1.03, C114 1.48, C116 1.48, Si112 1.96", "O125": "H127 0.97, Si112 1.84", "H126": "O98 1.00"}, "bader_charges_e": {"O98": -1.52, "H101": 0.5, "Si112": 3.08, "N115": -1.35, "O125": -1.46, "H126": 0.69}, "gap_eV": {"r²SCAN+rVV10": 5.75, "HSE06-D3(BJ)": 6.58}, "dipole_e_Å": 0.2}, {"state": "the surface after the step", "is": "a minimum", "lengths_Å": {"Si112–O125": 1.67, "H126–O98": 0.97, "O125–H126": 1.87}, "stiff_vibrations_per_cm": [2346, 3482, 3612, 3841], "bonded_neighbours_Å": {"O98": "H126 0.97, Si74 1.61", "Si112": "H113 1.46, O123 1.62, O104 1.63, O125 1.67", "O125": "H127 0.98, Si112 1.67", "H126": "O98 0.97"}, "bader_charges_e": {"O98": -1.51, "Si112": 3.08, "O125": -1.49, "H126": 0.7}, "gap_eV": {"r²SCAN+rVV10": 6.63, "HSE06-D3(BJ)": 7.72}, "band_edges_from_the_vacuum_eV": {"r²SCAN+rVV10": {"highest_filled": -8.24, "lowest_empty": -1.6}, "HSE06-D3(BJ)": {"highest_filled": -9.15, "lowest_empty": -1.44}}, "dipole_e_Å": -0.14}, {"state": "the leaving gas", "is": "a molecule of C₂H₇N", "lengths_Å": {"H101–N115": 1.01}, "bonded_neighbours_Å": {"H101": "N115 1.01", "N115": "H101 1.01, C114 1.45, C116 1.45"}, "bader_charges_e": {"H101": 0.4, "N115": -1.14}, "homo_lumo_gap_eV": {"r²SCAN+rVV10": 5.13, "HSE06-D3(BJ)": 5.61}}]}, "structures": {"about": "Positions in Å of the reacting groups and the atoms that hold them, with the vacuum along +z. The slab is periodic in its plane, so two bonded atoms may be printed a cell apart. The minima and saddles are r²SCAN+rVV10's.", "the path's start": "Si74 1.20 10.63 12.45; O98 1.40 11.22 13.94; H101 2.06 10.77 14.61; O104 4.82 11.49 14.14; Si112 4.57 10.99 15.67; H113 5.58 9.98 16.01; C114 2.84 8.84 15.69; N115 2.95 10.31 15.81; C116 2.14 10.76 16.96; H117 3.48 8.48 14.89; H118 1.80 8.57 15.47; H119 3.14 8.34 16.62; H120 1.11 10.43 16.81; H121 2.15 11.84 17.04; H122 2.51 10.34 17.90; O123 4.74 12.23 16.71; O125 2.62 13.40 15.08; H126 2.11 12.66 14.68; H127 3.24 13.63 14.38", "the saddle": "Si74 1.18 10.60 12.43; O98 1.21 11.16 13.94; H101 2.27 10.64 15.18; O104 4.83 11.67 14.22; Si112 4.35 11.71 15.77; H113 5.34 10.86 16.47; C114 3.26 9.15 16.18; N115 2.87 10.58 16.02; C116 2.03 11.04 17.16; H117 3.88 8.85 15.34; H118 2.35 8.55 16.21; H119 3.82 9.03 17.11; H120 1.19 10.35 17.27; H121 1.67 12.04 16.95; H122 2.62 11.04 18.08; O123 4.38 13.05 16.69; O125 2.54 12.98 14.88; H126 1.74 12.05 14.26; H127 3.06 13.32 14.13", "the path's end": "Si74 1.17 10.57 12.39; O98 1.09 11.16 13.89; H101 2.00 10.70 15.47; O104 4.87 11.70 14.27; Si112 4.13 11.97 15.75; H113 5.06 11.08 16.52; C114 3.20 9.30 16.30; N115 2.71 10.69 16.21; C116 2.07 11.13 17.47; H117 3.68 9.02 15.36; H118 2.36 8.63 16.50; H119 3.93 9.22 17.10; H120 1.31 10.41 17.77; H121 1.62 12.11 17.32; H122 2.84 11.20 18.25; O123 4.44 13.26 16.74; O125 2.75 12.88 14.94; H126 1.68 11.92 14.18; H127 3.15 13.26 14.13"}, "notes_on_the_results": {"doubts": ["The path's start lies 0.52 eV above the adsorbed complex. No path up to it was converged, so a higher saddle may lie there. Or a much easier way may start from that complex.", "At the path's end what is to leave is still bonded to an overfull atom (Si112–N115). No sound way on from there was found, so a higher saddle may follow.", "This path's product lies 0.5 eV above the lowest that was found in r²SCAN+rVV10, so the rise to it is this path's alone, and the step's may be far lower."]}, "run_times": ["search for the lowest product with the learned potential PET-MAD and D3(BJ), 3 runs (127 to 141 atoms): 413 to 885 s each on 16 vCPUs (AMD EPYC, Intel Xeon).", "first guesses at the step's saddles with the learned potential PET-MAD and D3(BJ), 3 runs (127 to 141 atoms): 439 to 659 s each on 16 vCPUs (AMD EPYC).", "relaxations with a learned potential, and not DFT, 4 runs (117 to 131 atoms): 35 to 60 s each on one shared H100.", "checks of the proposed structures with the learned potential PET-MAD and D3(BJ), 4 runs (127 to 141 atoms): 78 to 301 s each on 8 vCPUs (AMD EPYC, Intel Xeon).", "search for the step's paths with the learned potential PET-MAD and D3(BJ) (127 atoms): 4,673 s on 16 vCPUs (Intel Xeon).", "searches for saddles and their ends with a learned potential, and not DFT, 3 runs (127 atoms): 39 to 418 s each on one shared H100.", "single points of a molecule or a capped cluster in HSE06-D3(BJ), ωB97M-V, r²SCAN+rVV10, in a triple-zeta basis, in PySCF, 7 runs (3 to 24 atoms): 15 to 189 s each on 8 vCPUs (AMD EPYC, Intel Xeon).", "CCSD(T) of a molecule or a capped cluster in a triple-zeta basis, with MP2 in a quadruple-zeta one, in PySCF, 4 runs (21 to 24 atoms): 507 to 1,196 s each on 16 vCPUs (AMD EPYC, Intel Xeon).", "CCSD(T) of a molecule or a capped cluster in a triple-zeta basis, with MP2 in a quadruple-zeta one, in PySCF, 3 runs (3 to 14 atoms): 9 to 117 s each on 8 vCPUs (AMD EPYC)."]}